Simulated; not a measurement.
{"formula": "Sr5IrSnN2", "space_group": "P4/mmm", "property": "plasma frequency and Fermi velocity", "method": {"name": "r²SCAN+rVV10", "program": "The DFT code and BoltzTraP2 26.3.1", "known_error": "In our tests on 28 metals, its plasma frequencies missed the measured ones by 13% in the median and were mostly too high, most of all in the magnets Fe and FeSn, at 1.7 and 2.6 times the measured."}, "notes": ["BoltzTraP2 interpolated the bands from 128 irreducible k-points. The sums over the Fermi surface are at 300 K, without spin–orbit coupling. The plasma frequency is Drude's, unscreened. All electrons are taken to have one mean free path λ, which isn't calculated. Correlations that make electrons heavier are left out.", "These are the figures of the magnetic order that is given, and can change much with that order.", "The remaining notes are on the crystal's structure and ground state.", "The magnetic orders were compared without spin–orbit coupling, which is strong on Ir, and can change which is lowest.", "r²SCAN+rVV10 can give a metal moments that are too large, or that the real one lacks, and can choose the wrong order."], "caution": "Some of these results are doubtful; see the notes after them.", "structure": {"cell": {"a": 5.279, "c": 8.908}, "sites": [["Sr", "1a", 0, 0, 0], ["Sr", "4i", 0, 0.5, 0.2838], ["Ir", "1b", 0, 0, 0.5], ["Sn", "1c", 0.5, 0.5, 0], ["N", "2g", 0, 0, 0.2838]], "relaxed_in": "r²SCAN+rVV10", "starting_structure": "a calculated one from the Alexandria database"}, "values": {"plasma_frequency_eV": 0.91, "rms_fermi_velocity_1e5_m_per_s": 2.36, "resistivity_times_mean_free_path_1e-16_ohm_m2": 157, "lowest_plasma_frequency_eV": 0.16, "highest_plasma_frequency_eV": 1.11, "resistivity_times_mean_free_path_along_best_axis_1e-16_ohm_m2": 107, "resistivity_times_mean_free_path_along_worst_axis_1e-16_ohm_m2": null}, "ground_state": {"method": "r²SCAN+rVV10", "program": "dft", "energy_above_hull_meV_per_atom": 15, "magnetic_order": "antiferromagnetic"}, "notes_on_the_results": {"notes": ["The plasma frequency is 1.11 eV in the ab plane and 0.16 along c, with a root mean square of 0.91. On their own k-mesh, these sums have 0.16 states per eV and atom at the Fermi level.", "The resistivity times λ is 107 × 10⁻¹⁶ Ω m² in the ab plane and 2100 along c, with a harmonic mean of 157. A product of over 999 isn't given as a value, since it is only rough, and the k-mesh's noise can make it far too low.", "A plasma frequency under 0.2 eV may be mostly the k-mesh's noise.", "In this method it has few carriers, whose number rests on a slight overlap of the bands, so these figures are only rough."]}, "run_times": {"this_property": ["r²SCAN+rVV10 single point with band energies, 5 runs (18 atoms, 196 k-points, spin-polarised): from 37 s (bands at 30 k-points) to 98 s (bands at 320 k-points) on 16 vCPUs (AMD EPYC), summing to 4.9 min.", "BoltzTraP2, band interpolation and Boltzmann transport, 3 runs (18 atoms, 12 bands): from 2 s (128 irreducible k-points) to 3 s (60 irreducible k-points) on 4 vCPUs (AMD EPYC), summing to 8 s.", "Together these used 79 vCPU-minutes."]}}